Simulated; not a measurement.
{"formula": "CsIn3F10", "space_group": "Pmma", "property": "elastic stiffness", "method": {"name": "r²SCAN, from the stresses under strains of about 1% with the atoms relaxed, at 0 K", "program": "dft", "known_error": "In our tests of r²SCAN on semiconductors and insulators without moments, the bulk modulus was typically 6% from the measured one (167 crystals), and the shear modulus 4%, mostly too high (57)."}, "notes": ["The constants are the independent ones, in Voigt's notation, with x along a and y in the plane of a and b.", "The first three moduli are a polycrystal's, as Hill's means of Reuss's and Voigt's bounds, and they give the sound speeds and the Debye temperature. The hydrostatic bulk modulus is a single crystal's, in the limit of zero pressure. The minimum conductivity is Cahill's estimate of what vibrations alone would carry in the same solid fully disordered, at high temperature, and isn't the crystal's.", "An elastically stable crystal can still have unstable vibrations.", "The remaining notes are on the crystal's structure and ground state.", "The gap of a halide in r²SCAN is typically 25 to 35% too narrow, by our tests."], "values": {"bulk_modulus_GPa": 48.3, "shear_modulus_GPa": 31.2, "young_modulus_GPa": 77.0, "poisson_ratio": 0.23, "elastically_stable": true, "elastic_constants_GPa": {"C11": 103, "C12": -0.1, "C13": -7.2, "C22": 181, "C23": 52.6, "C33": 97.8, "C44": 30.9, "C55": 20.7, "C66": 15.3}, "density_g_per_cm3": 5.13, "hydrostatic_bulk_modulus_GPa": 44.1, "bulk_modulus_bounds_GPa": [44.1, 52.5], "shear_modulus_bounds_GPa": [26.5, 35.8], "universal_anisotropy_index": 1.9, "bulk_over_shear_modulus": 1.55, "young_moduli_along_x_y_z_GPa": [102, 153, 82.0], "linear_compressibilities_along_x_y_z_per_TPa": [10.4, 2.77, 9.5], "longitudinal_sound_speed_km_per_s": 4.19, "transverse_sound_speed_km_per_s": 2.47, "mean_sound_speed_km_per_s": 2.73, "debye_temperature_K": 327, "minimum_lattice_thermal_conductivity_W_per_m_K": 0.82}, "structure": {"cell": {"a": 8.142, "b": 7.778, "c": 6.822}, "sites": [["Cs", "2e", 0.25, 0, 0.0219], ["In", "2b", 0, 0.5, 0], ["In", "4h", 0, 0.2302, 0.5], ["F", "2d", 0, 0.5, 0.5], ["F", "2f", 0.25, 0.5, 0.075], ["F", "4i", 0.0286, 0, 0.6737], ["F", "4k", 0.25, 0.2207, 0.4334], ["F", "8l", 0.0445, 0.3023, 0.8032]], "relaxed_in": "r²SCAN", "starting_structure": "a calculated one from the Materials Cloud three-dimensional crystals database, as copied in the data set Massive Atomic Diversity"}, "ground_state": {"method": "r²SCAN", "program": "dft", "energy_above_hull_meV_per_atom": 0, "magnetic_order": "none"}, "run_times": {"this_property": ["r²SCAN relaxation in a fixed cell for the elastic constants, 7 runs (28 atoms, 48 k-points): from 14 s to 23 s (both of those: 5 steps) on 16 vCPUs (AMD EPYC), summing to 2.3 min."]}}